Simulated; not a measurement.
{"formula": "Cs3Al2Sb3", "space_group": "P2_1/m", "property": "relaxed structure and formation energy", "method": {"name": "r²SCAN+rVV10", "program": "dft"}, "notes": ["A learned potential took the relaxation's first steps, and DFT finished it. No distortion of lower symmetry was looked for, except any that an order of spins or orbitals brings, so the crystal may be unstable against one.", "The values with spin–orbit coupling rest on a further run, with no atom moved. All the others leave it out.", "The hull is built from a list of measured and predicted phases of these elements, in the same method. Most of those were relaxed by a learned potential and then loosely by DFT, which in a few left the potential's cell as it was.", "A label such as Cs1 counts that element's sites, in the structure's order.", "The formation energy is relative to bcc Cs, fcc Al and rhombohedral Sb.", "Our list of phases has no other structure of this formula, so none was compared.", "Without spin–orbit coupling, a narrow gap in r²SCAN+rVV10 of a compound of Sb, Te, Hg or Tl can be too wide as well as too narrow."], "values": {"formation_energy_eV_per_atom": -0.575, "energy_above_hull_meV_per_atom": 0, "cohesive_energy_eV_per_atom": 2.85, "band_gap_eV": 1.0, "gap_is_direct": true, "least_direct_gap_eV": 1.0, "density_g_per_cm3": 4.55, "volume_Å3_per_atom": 37.32, "magnetic_order": "none", "formation_energy_with_spin_orbit_eV_per_atom": -0.575, "band_gap_with_spin_orbit_eV": 0.98, "least_direct_gap_with_spin_orbit_eV": 1.0, "dimensions_of_bonding": 3, "is_polar": false, "nearest_neighbours_Å": {"Al–Sb": 2.67, "Cs–Sb": 3.67}, "neighbours": {"Cs1": "5 Sb at 3.67 to 3.83 Å, 2 Al at 4.12 Å and 7 Cs at 4.14 to 4.53 Å", "Cs2": "6 Sb at 3.85 to 4.37 Å, 6 Cs at 4.03 to 4.45 Å and 2 Al at 4.34 Å [1 more Sb at 5.12 Å]", "Cs3": "7 Sb at 3.78 to 4.32 Å and 5 Cs (2 at 4.08, 1 at 4.25 and 2 at 4.36 Å)", "Al": "4 Sb at 2.67 to 2.79 Å and 2 Al at 3.18 and 3.20 Å", "Sb1": "4 Al (2 at 2.78 and 2 at 2.79 Å) and 4 Cs (1 at 3.67, 1 at 3.84 and 2 at 3.91 Å)", "Sb2": "2 Al at 2.67 Å (73° apart) and 7 Cs at 3.75 to 4.32 Å", "Sb3": "2 Al at 2.69 Å (73° apart) and 7 Cs (5 at 3.77 to 3.86 and 2 at 4.37 Å) [1 more Cs at 5.12 Å]"}, "lowest_mixture_of_other_formulas": [{"formula": "Cs3AlSb2", "space_group": "Ibam", "share_of_atoms": 0.75, "formation_energy_eV_per_atom": -0.591, "structure_is_from": "OQMD"}, {"formula": "AlSb", "space_group": "F-43m", "share_of_atoms": 0.25, "formation_energy_eV_per_atom": -0.238, "structure_is_from": "the Materials Project"}], "energy_above_that_mixture_meV_per_atom": -72}, "structure": {"cell": {"a": 8.562, "b": 6.374, "c": 11.609, "beta": 109.52}, "sites": [["Cs", "2e", 0.0352, 0.25, 0.1455], ["Cs", "2e", 0.3499, 0.25, 0.9416], ["Cs", "2e", 0.9632, 0.25, 0.5973], ["Al", "4f", 0.4886, 0.4992, 0.3476], ["Sb", "2e", 0.3171, 0.25, 0.4629], ["Sb", "2e", 0.6812, 0.25, 0.2682], ["Sb", "2e", 0.718, 0.25, 0.8219]], "relaxed_in": "r²SCAN+rVV10", "before_relaxation": {"source": "a guess, made by putting other elements into another crystal's structure, and relaxing or resizing it with learned potentials", "space_group": "P2_1/m", "cell": {"a": 8.538, "b": 6.529, "c": 11.73, "beta": 109.66}, "sites": [["Cs", "2e", 0.0352, 0.25, 0.1473], ["Cs", "2e", 0.3502, 0.25, 0.9304], ["Cs", "2e", 0.9522, 0.25, 0.5877], ["Al", "4f", 0.4834, 0.5001, 0.3476], ["Sb", "2e", 0.3204, 0.25, 0.4665], ["Sb", "2e", 0.668, 0.25, 0.2634], ["Sb", "2e", 0.7267, 0.25, 0.818]]}}, "notes_on_the_results": {"notes": ["By learned potentials' estimate, a mixture with Cs₂Al₂Sb₃ (from OQMD, space group P2_1/c), which is large and not calculated here, lies about 24 meV per atom below the lowest calculated mixture of competing phases. Such an estimate is often off by about 5 meV per atom. The estimate rests on a structure that a learned potential relaxed, and DFT didn't.", "No moments survive from a start with parallel spins.", "The band gap is direct, at the zone-boundary point k = (0.5, 0, 0). The valence bands are as high at a point near k = (0.25, 0, 0), to within 0.01 eV. Here k is in the reciprocal axes of the conventional cell."], "on_the_method": {"known_error": "On compounds with a large volume per atom in our tests, it missed measured formation enthalpies by 0.06 eV per atom and volumes by 1.7% on average. Its competing phases and elements may have used any of our builds. Put on one zero, their energies agreed within 0.13 meV per atom in nine of ten, but about one magnetic run in fifty ended in another state."}}, "run_times": {"relaxation_and_ground_state": ["The learned potential PET-MAD, first guess at the structure, which DFT may not use (16 atoms): 16 s on 4 vCPUs (Intel Xeon).", "r²SCAN+rVV10 single point (16 atoms, 18 k-points, spin-polarised): 9 s on 16 vCPUs (AMD EPYC).", "r²SCAN+rVV10 single point (16 atoms, 24 k-points): 7 s on 4 vCPUs (AMD EPYC).", "r²SCAN+rVV10 relaxation, 2 runs (16 atoms): 11 s (36 k-points, 7 steps) and 11 s (72 k-points, 2 steps) on 16 vCPUs (AMD EPYC).", "r²SCAN+rVV10 single point with band energies, 2 runs (16 atoms, 36 k-points): 7 s (bands at 25 k-points) and 15 s (bands at 101 k-points) on 16 vCPUs (AMD EPYC).", "r²SCAN+rVV10+SOC single point with band energies (16 atoms, 24 k-points, bands at 15 k-points): 12 s on 16 vCPUs (AMD EPYC).", "Together these used 19 vCPU-minutes."]}}